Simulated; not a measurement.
{"material": "amorphous SiO₂", "defect": "P in place of Si", "method": "These results are calculated by density functional theory, in the hybrid HSE06 unless a key names another functional. The film is modelled by 6 periodic cells, with no surface, which were chosen from 12 for a low energy, a wide gap and few dangling bonds. First the learned potential PET-MAD-S 1.6 quenched them from the melt at about 80 K/ps, with springs to keep hot anions from pairing. r²SCAN then aged each by keeping whichever of over 100 local disturbances lowered it, and r²SCAN+rVV10 relaxed it to zero stress. Plain r²SCAN then relaxed its atoms once more. Each site is a random Si atom of a cell. The film only relaxes about the defect, and isn't melted or annealed with it, so an impurity that was there during growth may be bonded otherwise. Our plane-wave PAW DFT code relaxed each charge at fixed volume and spin, first in r²SCAN (500 eV) from distorted starts and from the neighbouring charges' structures, and then in HSE06 (450 eV) from the best of those, at the k-point (¼, ¼, ¼), with Γ too for the band edges. Spin–orbit coupling and zero-point motion are left out. Charged cells have Kumagai and Oba's correction, and vertical levels that of Gake et al., both in our own code, with the film's dielectric constants from perturbation theory in r²SCAN, at Γ in one to three of its cells.", "known_error": "In our tests, mostly on vacancies, H and main-group guests in oxides and nitrides, a site's thermodynamic level in HSE06 moved by 0.05 eV in VASP at the same structures (root mean square), by 0.2 in a cell four times as large, and by 0.2 with 60% more starts, which moved a mean of six sites by 0.1. Most hardly moved, and a few by 1 eV or more. Those starts moved HSE06's vertical levels by 0.4 eV, and formation energies in both HSE06 and r²SCAN by 0.2, apart from two sites in Si₃N₄. Where we compared them, HSE06's gaps of such cells lay from about 1.5 eV under measured ones (SiO₂ and AlN) to about 1 over (Nb₂O₅), so whether a level near an edge is in a real film's gap isn't settled.", "check_against_measurements": "In HSE06, eleven vertical levels in amorphous oxides were 0.9 eV from measured absorption, photoemission and detrapping energies (root mean square), which misses our bar of 0.6, though an absorption also has the attraction that these leave out. The error in a change was 1.2 eV, against 2.1 for predicting none. HSE06's thermodynamic levels in two silicate glasses failed against redox potentials in melts: under 80% of pairs were in order, and changes were worse than predicting none. A melt compensates each charge and these cells don't, and the errors follow the defect's charge, by about 1 eV for each unit.", "warnings": ["Some of these results are doubtful; see the notes after them."], "definitions": "A level is the Fermi level at which two relaxed charges are equal in energy, whatever barrier lies between them. A vertical level keeps the atoms of its first charge, and has no attraction between electron and hole. Each method's edges are its own highest filled and lowest empty levels of the same cell with nothing added. They can be tail states, and they and the film's own traps can lie on the miscoordinated atoms that a fast quench leaves. U is the level at which a charge gains an electron less that at which it loses one. It is given only at sites where every carrier is on or beside the defect, and the spin on the P changes in both steps with no bond between anions made or broken, so its mean needn't be the difference of the mean levels. A carrier counts as spread if under about half of it lies in a sphere of 15 atoms' volume. So small a cell can't hold a shallow, hydrogen-like state. A state with no unpaired electron is spin-restricted. Each method has its own state of each charge, which is the lowest that it found, except that one with a spread carrier has to be 0.7 eV lower to count, and one with a carrier trapped elsewhere 0.5 eV. Charges that weren't tried can be lower, as the film itself can trap further carriers. A bond is any contact within 0.45 Å of the covalent radii's sum that no third atom bridges at over 80°. Formation energies have the Fermi level at the method's own valence edge, and exchange atoms with black P and Si. They leave out what the glass itself gained, where undoing the defect shows a gain. If the P held all the change, its formal valence would be the charge plus 4. An atom's spin or share is that in its Voronoi cell.", "charges_tried": ["+1", "0", "−1"], "site": "5 of 6", "place_angstrom": [7.47, 4.44, 8.57], "bonds_of_the_Si_that_was_there_in_r2scan": "O at 1.61, O at 1.62, O at 1.62, O at 1.64 Å", "the_host_cells_atoms_by_number_of_bonds_in_r2scan": {"O": {"2": 72}, "Si": {"4": 36}}, "structure_before_relaxing_made_from_the_r2scan_host": {"lattice_angstrom": [[11.877, -0.06, -0.297], [-0.068, 11.385, -0.465], [-0.317, -0.476, 11.243]], "positions_angstrom": {"O1": [5.76, 6.25, 10.24], "O2": [6.48, -0.36, 7.38], "O3": [9.84, 4.15, 0.96], "O4": [4.8, 6.81, 7.69], "O5": [5.25, 3.54, -0.12], "O6": [11.4, 9.49, 7.95], "O7": [1.22, 1.02, 10.57], "O8": [0.94, 4.47, 8.99], "O9": [3.06, 2.71, 9.34], "O10": [4.76, 6.53, 3.7], "O11": [6.75, 5.13, 1.15], "O12": [8.39, 1.08, 6.36], "O13": [3.46, 5.29, 9.33], "O14": [11.2, 0.19, 5.59], "O15": [4.84, 10.05, 8.8], "O16": [8.43, 9.53, -0.23], "O17": [0.31, 7.93, 6.27], "O18": [10.52, 5.15, 7.31], "O19": [1.69, 4.62, 3.09], "O20": [1.73, 10.85, 5.32], "O21": [11.64, 9.66, 3.37], "O22": [7.74, 4.56, 10.16], "O23": [7.79, 10.16, 4.8], "O24": [3.38, 1.71, 6.04], "O25": [1.14, 8.69, 1.66], "O26": [3.09, -0.08, 7.99], "O27": [7.16, 10.96, 9.42], "O28": [11.54, 10.78, 1.01], "O29": [11.13, 3.67, 3.34], "O30": [5.88, 9.14, 3.41], "O31": [1.48, 3.14, 5.09], "O32": [8.21, 7.13, 0.59], "O33": [2.55, 6.49, 1.58], "O34": [5.38, 1.32, 9.15], "O35": [4.0, 4.14, 4.92], "O36": [0.9, 0.68, 3.74], "O37": [10.39, 8.42, 1.27], "O38": [9.08, 2.22, 2.79], "O39": [0.43, 2.06, 1.6], "O40": [10.5, 5.2, 9.89], "O41": [5.85, 4.47, 8.34], "O42": [8.43, 3.48, 5.41], "O43": [0.14, 6.98, 8.76], "O44": [8.76, 6.06, 5.4], "O45": [2.18, 11.55, 1.0], "O46": [9.72, 10.61, 9.69], "O47": [0.37, 5.49, 5.24], "O48": [2.37, 10.06, 9.78], "O49": [11.27, 2.87, 10.47], "O50": [2.61, 6.65, 6.09], "O51": [4.87, 4.12, 2.52], "O52": [2.78, 4.05, 7.15], "O53": [8.74, 4.79, 3.16], "O54": [9.83, 7.63, 7.18], "O55": [2.08, 3.88, 0.6], "O56": [8.58, 0.67, 0.89], "O57": [3.46, 8.61, 2.96], "O58": [8.94, 10.24, 7.17], "O59": [8.21, 9.15, 2.38], "O60": [2.93, 8.65, 7.65], "O61": [7.23, 0.16, 3.11], "O62": [4.5, 8.36, 5.51], "O63": [6.49, 4.88, 4.53], "O64": [12.04, 5.45, 0.88], "O65": [10.86, 0.6, 8.24], "O66": [10.53, 2.55, 6.63], "O67": [8.22, 3.13, 7.99], "O68": [8.02, 5.79, 7.86], "O69": [1.38, 7.4, 3.87], "O70": [1.12, 1.52, 7.31], "O71": [4.06, 1.26, -0.15], "O72": [6.72, 2.42, 1.75], "Si73": [2.38, 0.64, 6.76], "Si74": [1.17, 6.89, 5.38], "Si75": [8.08, 4.83, 4.62], "Si76": [5.0, 4.93, 3.92], "Si77": [8.91, 2.57, 6.63], "Si78": [0.38, 11.02, 4.43], "Si79": [1.68, 5.13, 1.58], "Si80": [2.34, -0.01, 11.17], "Si81": [4.96, 5.73, 8.9], "Si82": [11.41, 1.22, 6.86], "Si83": [0.97, 2.71, 0.21], "Si84": [2.16, 7.78, 2.51], "Si85": [0.64, 4.23, 4.26], "Si86": [2.52, 4.12, 8.73], "Si87": [3.27, 9.99, 8.44], "Si88": [7.87, 1.35, 2.16], "Si89": [11.62, 9.34, 1.76], "Si90": [11.41, 7.98, 7.39], "Si91": [5.91, 3.77, 1.33], "Si92": [10.19, 10.55, 8.15], "Si93": [8.62, 11.03, -0.79], "Si94": [5.99, -0.18, 8.91], "Si95": [4.7, 8.15, 3.91], "Si96": [9.28, 6.15, 6.92], "Si97": [3.75, 7.59, 6.74], "Si98": [-0.37, 5.43, 8.9], "Si99": [9.73, 3.69, 2.53], "Si100": [0.83, 0.6, 2.14], "Si101": [4.27, 1.99, 10.14], "Si102": [7.25, 6.03, -0.09], "Si103": [7.87, 10.96, 6.2], "Si104": [8.8, 8.56, 1.0], "Si105": [10.65, 4.21, 11.17], "Si106": [7.23, 10.04, 3.3], "Si107": [2.95, 3.27, 5.77], "P108": [7.47, 4.44, 8.57]}}, "gap_in_hse06_ev": 7.45, "gap_in_r2scan_ev": 6.3, "levels": [{"charges": "+1/0", "above_valence_edge_in_hse06_ev": 5.88, "below_conduction_edge_in_hse06_ev": 1.57, "above_valence_edge_in_r2scan_ev": 4.88}, {"charges": "0/−1", "above_valence_edge_in_hse06_ev": 5.63, "below_conduction_edge_in_hse06_ev": 1.82, "above_valence_edge_in_r2scan_ev": 4.78}, {"charges": "+1/−1", "above_valence_edge_in_hse06_ev": 5.76, "below_conduction_edge_in_hse06_ev": 1.69, "above_valence_edge_in_r2scan_ev": 4.83}], "vertical_levels": [{"from_charge": "0", "to_charge": "+1", "above_valence_edge_in_hse06_ev": 2.38, "below_conduction_edge_in_hse06_ev": 5.07}, {"from_charge": "0", "to_charge": "−1", "above_valence_edge_in_hse06_ev": 7.67, "below_conduction_edge_in_hse06_ev": -0.22, "notes_on_hse06": ["Here it lies within the conduction band."]}, {"from_charge": "−1", "to_charge": "0", "above_valence_edge_in_hse06_ev": 3.51, "below_conduction_edge_in_hse06_ev": 3.94}], "u_by_charge_in_hse06_ev": {"0": -0.25}, "states_in_hse06": [{"charge": "+1", "unpaired_electrons": 0, "lowest_of_the_charges_tried_at_fermi_levels": "below 5.76 eV", "formation_energy_in_r2scan_ev": -0.05, "correction_included_in_hse06_ev": 0.45, "bonds_of_the_added_P": "O at 1.52, O at 1.53, O at 1.53, O at 1.54 Å", "unpaired_electrons_tried_in_either_method": [0], "starts": {"HSE06": 1, "r²SCAN": 7}, "largest_force_ev_per_angstrom": 0.02, "relaxed_positions_of_atoms_that_moved_over_0.15_angstrom": {"O12": [8.28, 1.12, 6.52]}}, {"charge": "0", "unpaired_electrons": 1, "carriers": "on or beside the defect", "formation_energy_in_r2scan_ev": 4.82, "bonds_of_the_added_P": "O at 1.59, O at 1.60, O at 1.66, O at 1.70 Å", "atoms_with_most_spin": [{"atom": "P108", "spin": 0.53}, {"atom": "O67", "spin": 0.21, "from_the_added_atom_angstrom": 1.7, "bonds": "Si at 1.64, P at 1.70 Å"}, {"atom": "O41", "spin": 0.13, "from_the_added_atom_angstrom": 1.7, "bonds": "Si at 1.63, P at 1.66 Å"}], "unpaired_electrons_tried_in_either_method": [1], "starts": {"HSE06": 1, "r²SCAN": 14}, "largest_force_ev_per_angstrom": 0.029, "relaxed_positions_of_atoms_that_moved_over_0.15_angstrom": {"O4": [4.73, 6.94, 7.75], "O12": [8.4, 1.16, 6.51], "O22": [7.62, 4.52, 10.01], "O41": [5.75, 4.61, 8.36], "O42": [8.45, 3.53, 5.58], "O54": [9.74, 7.56, 7.34], "O66": [10.65, 2.51, 6.53], "O67": [8.71, 3.23, 8.21], "O68": [7.93, 5.61, 7.84], "Si77": [9.05, 2.61, 6.74], "Si81": [4.88, 5.86, 8.95], "P108": [7.36, 4.24, 8.46]}}, {"charge": "−1", "unpaired_electrons": 0, "carriers": "on or beside the defect", "lowest_of_the_charges_tried_at_fermi_levels": "above 5.76 eV", "formation_energy_in_r2scan_ev": 9.61, "correction_included_in_hse06_ev": 0.43, "bonds_of_the_added_P": "O at 1.66, O at 1.67, O at 1.69, O at 2.17 Å", "unpaired_electrons_tried_in_either_method": [0, 2], "starts": {"HSE06": 1, "r²SCAN": 18}, "largest_force_ev_per_angstrom": 0.031, "relaxed_positions_of_atoms_that_moved_over_0.15_angstrom": {"O1": [5.61, 6.37, 10.35], "O4": [4.65, 7.04, 7.82], "O10": [4.92, 6.54, 3.71], "O12": [8.52, 1.17, 6.4], "O13": [3.28, 5.44, 9.38], "O14": [11.36, 0.02, 5.58], "O17": [0.11, 7.82, 6.27], "O20": [1.94, 10.84, 5.21], "O21": [11.77, 9.59, 3.35], "O22": [7.5, 4.52, 10.02], "O26": [3.25, 0.01, 7.92], "O41": [5.59, 4.69, 8.38], "O42": [8.54, 3.55, 5.66], "O54": [9.68, 7.54, 7.4], "O60": [2.82, 8.82, 7.53], "O65": [10.98, 0.56, 8.13], "O66": [10.77, 2.46, 6.34], "O67": [9.08, 3.08, 8.29], "O68": [7.87, 5.56, 7.88], "O70": [1.25, 1.46, 7.23], "Si73": [2.53, 0.66, 6.66], "Si75": [8.12, 4.79, 4.76], "Si77": [9.2, 2.61, 6.81], "Si78": [0.53, 10.94, 4.38], "Si81": [4.79, 5.92, 9.0], "Si82": [11.55, 1.14, 6.75], "Si90": [11.27, 7.89, 7.44], "Si96": [9.15, 6.05, 7.04], "P108": [7.19, 4.13, 8.44]}}], "notes_on_the_results": {"warnings": ["HSE06 often shares a hole between two O in silica, as at five of our six sites of Al there, where spin resonance finds it on one."]}}